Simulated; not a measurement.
{"formula": "SrAu2Sn2", "space_group": "I4/mmm", "property": "optical response and colour of a metal", "method": {"name": "r²SCAN", "program": "dft", "known_error": "In our tests on 21 metals, its reflectance near 633 nm missed the measured one by 4 percentage points in the median, but by 19 to 28 in copper, TiN and AuAl₂, and in an earlier test by 38 in VN."}, "notes": ["The spectrum is that of independent particles, without local fields or spin–orbit coupling. The free electrons' damping isn't calculated, but taken as 0.1 eV. The transitions between bands are smeared by 0.1 eV, and their lifetimes, which would smooth peaks and dips, are left out.", "A reflectance is a flat surface's at normal incidence, and the colour is that of its mirror reflection in daylight. They and ε are means over polarisations. The film is free-standing and has that mean ε, and the sunlight is AM1.5G. The sphere is far smaller than the wavelength, and a value for a range is a mean over photon energy. The dip is the lowest clear local minimum from 390 to 750 nm, and its place is only rough.", "r²SCAN puts the filled d bands of Au too high, so any transitions from them begin too low, in a true metal by some tenths of an eV.", "The lowest plasmon is taken as the first energy at which ε₁ rises through zero with an ε₂ under 2, or under 5 if that zero is sharp. The strongest peak of energy loss can lie far higher. Over 8 eV ε₁ often grazes zero, so the plasmon can be many eV wide, and another zero could have counted. Its energy hasn't been tested against measurement."], "caution": "The crystal's structure or ground state is in some doubt; see the notes after the results.", "structure": {"cell": {"a": 4.613, "c": 11.92}, "sites": [["Sr", "2a", 0, 0, 0], ["Au", "4e", 0, 0, 0.3859], ["Sn", "4d", 0, 0.5, 0.25]], "relaxed_in": "r²SCAN", "starting_structure": "a calculated one from the Alexandria database"}, "values": {"unscreened_plasma_energy_of_free_electrons_eV": 6.15, "least_unscreened_plasma_energy_over_polarisations_eV": 4.76, "polarisation_of_plasmon_and_onset": "across c", "lowest_plasmon_eV": 11.94, "interband_onset_eV": null, "reflectance_percent": {"450 nm": 41, "550 nm": 56, "633 nm": 70, "650 nm": 72}, "permittivity_at_633_nm": {"ε1": -11, "ε2": 8.5}, "dip_in_reflectance": {"wavelength_nm": 470, "reflectance_percent": 39}, "interband_ε2": {"0.5 eV": 32, "0.75 eV": 29, "1 eV": 28, "1.25 eV": 23, "1.5 eV": 22, "2 eV": 7.5, "3 eV": 14, "5 eV": 5.5}, "plasmonic_quality_−ε1/ε2_at_633_nm": 1.3, "colour_CIELAB": {"L*": 80, "a*": 8, "b*": 16, "C*": 18}, "sunlight_absorbed_by_an_opaque_piece_percent": 33, "daylight_through_a_10_nm_film_percent": 49, "width_of_hyperbolic_range_eV": 0.0, "absorption_of_a_small_sphere_in_water_um2_per_um3": {"400 to 700 nm": 23, "700 to 1350 nm": 4.2}, "mean_interband_ε2_from_800_to_2500_nm": 26}, "ground_state": {"method": "r²SCAN", "program": "dft", "energy_above_hull_meV_per_atom": 48, "magnetic_order": "none"}, "notes_on_the_results": {"notes": ["The free electrons' plasma energy is 6.15 eV (6.7 across c and 4.8 along c). The plasmon is given for light polarised across c, where the crystal conducts best. That polarisation's ε₁ first rises through zero at 2.70 eV, but with an ε₂ of 8.3 that is too damped to count as a plasmon. The lowest zero that is sharp, or has little loss, is the plasmon at 11.94 eV.", "Up to 8 eV, the mean ε₂ of the transitions between bands has a local peak of 14 at 3.0 eV. For light polarised across c, the ε₂ of the transitions between bands is already over 1 at 0.3 eV, the lowest energy that is looked at, so no onset is given. A clear window, in which it stays under 1 just above the plasmon, is looked for only where the plasmon lies under 5 eV.", "At 633 nm, by axis, ε is −14 + 8.0i across c and −4.7 + 9.5i along c. Depending on the polarisation, it reflects 78% across c and 54% along c, a contrast of 24 points.", "Between 0.5 and 5 eV, a small sphere of it in water absorbs with its most prominent peak at 2.44 eV, where its cross-section for each volume is 36 μm² per μm³ and ε is −3.9 + 5.6i for the polarisation that absorbs most. By 5 eV that cross-section has risen further, to 94. The sphere's plasmon needs ε₁ near −3.5 and a small ε₂.", "From 2.21 eV to 2.70 eV, ε₁ is negative for one polarisation and positive for another, and that is the widest of several such stretches. But to count as hyperbolic it has to be larger in size than ε₂ in both, and no such range is 0.05 eV wide. Within that stretch it comes nearest at 2.43 eV, where ε is −4.1 + 5.6i across c and 5.1 + 7.0i along c.", "The remaining notes are on the crystal's structure and ground state.", "The crystal lies 48 meV per atom above another structure of this formula, one from the Materials Project in space group P4/nmm."]}, "run_times": {"this_property": ["r²SCAN single point with independent-particle optics (5 atoms, 512 k-points, 80 bands, k·p interpolation between the k-points): 25 s on 4 vCPUs (AMD EPYC)."]}}